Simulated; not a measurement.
{"formula": "Ho2Ge2O7", "space_group": "P4_12_12", "property": "electronic permittivity and Born charges", "method": {"name": "HSE06 perturbation theory, with the ions held, on the structure from r²SCAN", "program": "our DFT code", "known_error": "In our tests of HSE06 on 19 crystals without moments, the electronic permittivity was typically 2% from the measured one, and at worst 35% too low, but no tested crystal had 4f in the core."}, "notes": ["The indices and the reflectance, at normal incidence, hold well below the gap and above the vibrations, and the polarisability is by Clausius and Mossotti's relation. A single permittivity is a mean over directions, and the single index and the reflectance follow from the mean electronic permittivity. The principal indices are listed lowest first, and the birefringence is their spread.", "Tensors have x along a and y in the plane of a and b, and a Born tensor is that of the atom at its site's listed position, with a row for each direction of the field. An element's sites are numbered in the structure's order.", "The structure's stability wasn't tested in HSE06.", "The remaining notes are on the crystal's structure and ground state.", "A real form can lie above another if it is made at high pressure or temperature. DFT can also misrank two forms, as r²SCAN puts rutile above anatase, and hcp Co above bcc.", "Ho is calculated as trivalent, with its 4f electrons held in the core, so their moment and levels are left out. Its PAW file is pslibrary's, regenerated with an added f projector that was set by agreement with VASP.", "The gap in r²SCAN is usually too narrow, but the 4f levels that are left out, above all Pr's and Tb's, can really lie inside a wide gap, and make the real one narrower still."], "structure": {"cell": {"a": 6.778, "c": 12.351}, "sites": [["Ho", "8b", 0.1259, 0.3538, 0.1146], ["Ge", "8b", 0.1001, 0.1518, 0.631], ["O", "4a", 0.804, 0.804, 0], ["O", "8b", 0.0329, 0.0774, 0.8726], ["O", "8b", 0.0639, 0.6622, 0.1788], ["O", "8b", 0.1431, 0.3176, 0.2945]], "relaxed_in": "r²SCAN", "starting_structure": "a calculated one from the Materials Project"}, "values": {"electronic_permittivity": 3.35, "refractive_index": 1.83, "principal_refractive_indices": [1.822, 1.833, 1.833], "birefringence": 0.011, "reflectance_below_the_gap": 0.086, "electronic_polarisability_Å3_per_formula_unit": 14.9, "electronic_permittivity_tensor": [[3.36, 0, 0], [0, 3.36, 0], [0, 0, 3.32]], "born_charges_e": [{"site": "Ho", "mean": 3.82, "tensor": [[3.73, 0.24, 0.09], [0.06, 4.01, -0.12], [0.04, -0.03, 3.73]]}, {"site": "Ge", "mean": 3.43, "tensor": [[3.7, 0.03, -0.02], [-0.05, 2.98, 0.27], [-0.24, 0.03, 3.61]]}, {"site": "O1", "mean": -1.9, "tensor": [[-1.31, -0.08, -0.2], [-0.08, -1.31, 0.2], [-0.2, 0.2, -3.07]]}, {"site": "O2", "mean": -2.05, "tensor": [[-2.67, -0.33, -0.17], [-0.19, -2.08, 0.02], [-0.06, 0.07, -1.4]]}, {"site": "O3", "mean": -2.15, "tensor": [[-1.94, 0.29, -0.21], [0.46, -2.53, 0.1], [-0.24, 0.14, -1.98]]}, {"site": "O4", "mean": -2.11, "tensor": [[-1.2, 0.04, -0.03], [0.05, -2.7, 0.28], [-0.02, 0.28, -2.42]]}]}, "ground_state": {"method": "r²SCAN", "program": "our DFT code", "energy_above_hull_meV_per_atom": 12, "magnetic_order_without_4f_moments": "none"}, "notes_on_the_results": {"notes": ["The remaining notes are on the crystal's structure and ground state.", "The crystal lies 12 meV per atom above another structure of this formula, one from the Materials Project in space group Fd-3m."]}, "run_times": {"this_property": ["Our DFT code, HSE06 single point (44 atoms, 8 k-points): 4.5 min on 16 vCPUs (Intel Xeon).", "Our DFT code, HSE06 DFPT permittivity and Born charges with their ground state (44 atoms, 8 k-points): 11 min on 32 vCPUs (Intel Xeon).", "Together these used 7.3 vCPU-hours."]}}